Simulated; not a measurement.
{"property": "formation energy and charge levels of a defect in a 2D semiconductor or insulator", "host": "monolayer GeSe (puckered)", "formula": "GeSe", "defect": "the atoms of NH on a site of Se", "symbol": "NH_Se", "series": ["Groups on a site of Se, in monolayer GeSe, with what is put in changing", "Monolayers with NH on the site of an anion, with the host changing"], "method": "Plane-wave PAW DFT in our DFT code, on a free-standing monolayer that repeats only in its plane, with no symmetry and no vibrations. r²SCAN+rVV10 made 98 rough relaxations in a cell of 48 sites at one k-point, from different sites, remade bonds, random moves and net spins, and from the lowest neutral shapes among 120 relaxations in a learned potential. The search had no starts from the learned potential PET-MAD. In 3,051 other cases its starts gave a neutral form over 0.1 eV (4% of a typical gap) below the other first starts' in 1.0%, and such a form of another defect in 2.4%. That test covered only neutral states. r²SCAN+rVV10 relaxed the lowest few at each charge in the main cell of 100 sites at Γ, and HSE06, which has no dispersion here, relaxed the lowest few of those, and each charge's shape at the next. r²SCAN+rVV10 also tried HSE06's lowest. rev-vdW-DF2 relaxed only r²SCAN+rVV10's lowest, or failing that HSE06's. Each of these three functionals has its own lattice, which is held. Forces were brought under 0.025 eV/Å. The charges from −2 to +2 were tried. The screened hybrid is a single point on HSE06's structure. It is r²SCAN with a share of exact exchange that follows the sheet's calculated screening, from 8% at short range to 100% at long range. Spin–orbit coupling is only in the values that name it, which are single points with any moment along the normal. Each listed charge's lowest state in the main cell was tested by our DFT code's search for lower electronic states. A charged cell is corrected to a lone defect by our own form of the dielectric-slab correction (after Komsa and others, Phys. Rev. X 4, 031044), with r²SCAN+rVV10's static polarisabilities and the far atoms' potentials. VASP 6.6.1 repeated r²SCAN+rVV10's structures as single points.", "lab_check_and_known_error": "This kind missed its lab check for levels, sites and ionisation energies, and passed it for the type of doping. The levels were measured by tunnelling in Mo and W dichalcogenides on substrates, while these sheets are free, and are themselves uncertain by 0.1 to 0.35 eV. With spin–orbit shifts added, HSE06's one-electron levels missed 21 measured depths by 0.30 eV on average (14% of the gap, against a mark of 10%), mostly by being shallower, and ordered 87% of clearly different pairs rightly. Its charge transition levels missed 12 by 0.29 eV (15%), the screened hybrid's by 0.27 (14%), and both ordered only 55% rightly. HSE06 had the measured type of doping in 24 of 26 cases, and the site, shape or spin in 10 of 14, some of them measured on thicker crystals, and two hosts' ionisation energies missed by 3% on average. Before doubtful measurements were set aside those were 25 of 29, 10 of 15 and, for three hosts, 6%. No formation energy was checked against a measurement. In r²SCAN+rVV10, and mostly in Mo and W dichalcogenides, a cell about twice as large moved formation energies and levels by 0.02 eV on average (under 1% of the mean energy or gap), though a shallow carrier's can move by 0.2. In that functional VASP repeated 49 formation energies to 0.02 eV on average (0.7% of their mean size), and 99 levels to under 0.01 eV (0.3% of the gap). In 59 cases from across this kind, a search with three times the starts found an HSE06 state that was over 0.1 eV lower (4% of a typical gap) at 10 of 195 charges, by up to 0.85 eV, though at none in a Mo or W dichalcogenide.", "definitions": "A defect counts as named while its guests stay near their sites and no other atom leaves its own by most of a bond. Other defects of the same atoms, such as swaps, weren't searched in full. Charge transition levels are thermodynamic, between the lowest shapes and spins found at each charge, and include the weakly screened energy of charging a sheet in vacuum. Of the band gaps, only the screened hybrid's and G₀W₀'s have that energy too, so a level just beyond another method's edge (a negative depth) can be inside a free sheet's gap. The screened hybrid's depths can be a few tenths of an eV too large, as its gap is mostly wider than G₀W₀'s and lacks spin–orbit coupling. A substrate or a dielectric would narrow the gap, and make donors and acceptors shallower. A carrier spreads over the cell if its mean weight on the outer half of the atoms is over 60% of that on all. A charge that is only such a carrier isn't counted, and a method that doesn't hold a charge has no value for its levels. A defect that is positive at mid-gap acts as a donor, and one that is negative as an acceptor, while a neutral one may still be a deep trap. There two charges are given where a level lies within 0.1 eV, and a neutral defect's spread carrier counts as given up. The screening length is 2π times the in-plane polarisability. One-electron levels are Kohn–Sham eigenvalues above that method's valence band, aligned by the far atoms with no charge correction. They're among the ten bands on either side of the last filled one, less those that spread over the cell. Without spin or spin–orbit coupling each holds two electrons. HSE06's solid reservoirs have r²SCAN+rVV10's cells, which are scaled to its own minimum unless they hold layers, chains or molecules. In a limit that is rich in one of the host's elements, the monolayer sets the other's, and no further compound is considered. A method in which the monolayer is unstable against its elements has no such limits. Heights count from the bent sheet, and nearest atoms are in Å from the defect's middle, with z along the normal. Moments are Hirshfeld's. A small v is a vacancy.", "notes": ["NH_Se(-2) bends or strains the whole cell, so its energy depends on the cell's size.", "NH_Se(-2) fits the model of its charge poorly, so its correction is less sure.", "At the charge +2, r²SCAN+rVV10 didn't hold a further hole at the defect.", "At the charge +1, r²SCAN+rVV10 didn't hold a further hole at the defect.", "In the screened hybrid the charge -2 is stable over less than 0.15 eV, which is within the method's error."], "host_values": {"lattice_constants_Å": {"HSE06": [3.798, 4.605], "r²SCAN+rVV10": [3.765, 4.633], "rev-vdW-DF2": [3.96, 4.285]}, "bonds_in_HSE06_Å": {"Ge–Se": [2.52, 2.57]}, "band_gap_eV": {"HSE06": 1.91, "screened hybrid": 2.65, "r²SCAN+rVV10": 1.61, "rev-vdW-DF2": 1.19, "r²SCAN+rVV10 with spin–orbit coupling": 1.57, "G₀W₀ from r²SCAN, on HSE06's structure": 2.65}, "valence_band_from_the_vacuum_eV": {"HSE06": -5.12, "screened hybrid": -5.51, "r²SCAN+rVV10": -4.99, "rev-vdW-DF2": -4.71, "r²SCAN+rVV10 with spin–orbit coupling": -4.97}, "static_screening_length_in_r²SCAN+rVV10_Å": 46.0, "carriers_trapped_by_the_perfect_sheet": {"about": "In the same cells and methods, the sheet with no defect was searched for a pair of holes or of electrons that traps itself, from joined atoms and broken bonds, and in HSE06 for a single carrier, from a few distortions. A positive depth means that they are lower trapped than in the band, and a negative one that the state is metastable. No barrier to trapping was calculated, and none of this was checked against a measurement.", "states": [{"carriers": "an electron", "structure_in_HSE06": "No bond is made or broken. The largest moment is 0.23 μB, on Ge.", "transition": "(0/-1)", "below_the_conduction_band_eV": {"HSE06": -0.34, "screened hybrid": 0.04}}, {"carriers": "two electrons", "structure_in_HSE06": "Of the host's atoms, these have drawn together: Ge–Ge from 3.94 to 2.61 Å, Ge–Se from 3.45 to 2.61 Å and Ge–Se from 3.45 to 2.74 Å. Of the host's atoms, these have drawn apart: Ge–Se from 2.57 to 3.12 Å, Ge–Se from 2.57 to 3.16 Å and Ge–Se from 2.57 to 3.47 Å. The sheet bends by 0.3 Å across the cell.", "transition": "(0/-2)", "below_the_conduction_band_eV": {"HSE06": -0.17, "screened hybrid": 0.22, "r²SCAN+rVV10": -0.33}}]}, "formation_energy_eV_per_formula_unit": {"HSE06": -0.36, "r²SCAN+rVV10": -0.17, "rev-vdW-DF2": -0.29}}, "formation_energy_when_neutral_eV": {"from N₂ gas, H₂ gas and solid Se (P3_121)": {"HSE06": 0.7, "r²SCAN+rVV10": 0.42, "rev-vdW-DF2": 0.58, "r²SCAN+rVV10 in VASP": 0.41}, "on the two limits": "They are lower bounds, since a guest's own compounds with the host's elements may form first, which can raise them by several eV.", "Ge-rich, with N from N₂ gas and H from H₂ gas": {"HSE06": 0.34, "r²SCAN+rVV10": 0.25, "rev-vdW-DF2": 0.29}, "Se-rich, with N from N₂ gas and H from H₂ gas": {"HSE06": 0.7, "r²SCAN+rVV10": 0.42, "rev-vdW-DF2": 0.58}}, "charge_with_the_Fermi_level_at_mid_gap": {"HSE06": "0", "screened hybrid": "0", "r²SCAN+rVV10": "0", "rev-vdW-DF2": "0"}, "charges_stable_within_the_gap": {"HSE06": [0], "screened hybrid": [0, -2]}, "charge_transition_levels": [{"transition": "(0/-1)", "caution": "Some of these results are doubtful; see the notes after them.", "from_the_vacuum_eV": {"HSE06": -3.03, "screened hybrid": -3.08, "r²SCAN+rVV10": -3.05, "rev-vdW-DF2": -3.12, "r²SCAN+rVV10 with spin–orbit coupling": -3.05, "r²SCAN+rVV10 in VASP": -3.05}, "above_the_valence_band_eV": {"HSE06": 2.08, "screened hybrid": 2.43, "r²SCAN+rVV10": 1.94, "rev-vdW-DF2": 1.59, "r²SCAN+rVV10 with spin–orbit coupling": 1.92}, "below_the_conduction_band_eV": {"HSE06": -0.18, "screened hybrid": 0.22, "r²SCAN+rVV10": -0.33, "rev-vdW-DF2": -0.4, "r²SCAN+rVV10 with spin–orbit coupling": -0.35}, "notes_on_the_results": {"caution": ["In HSE06 and the screened hybrid the perfect sheet's own level for trapped electrons is deeper than this one or within 0.2 eV of it, so in this step the defect holds them little better, if at all. In HSE06 the charge -1 is never the lowest (negative U)."]}}, {"transition": "(-1/-2)", "from_the_vacuum_eV": {"HSE06": -3.27, "screened hybrid": -3.33, "r²SCAN+rVV10": -3.27, "rev-vdW-DF2": -3.14, "r²SCAN+rVV10 with spin–orbit coupling": -3.27, "r²SCAN+rVV10 in VASP": -3.28}, "above_the_valence_band_eV": {"HSE06": 1.84, "screened hybrid": 2.19, "r²SCAN+rVV10": 1.72, "rev-vdW-DF2": 1.57, "r²SCAN+rVV10 with spin–orbit coupling": 1.69}, "below_the_conduction_band_eV": {"HSE06": 0.06, "screened hybrid": 0.47, "r²SCAN+rVV10": -0.11, "rev-vdW-DF2": -0.38, "r²SCAN+rVV10 with spin–orbit coupling": -0.13}, "notes_on_the_results": {"caution": ["In HSE06 the charge -1 is never the lowest (negative U)."]}}, {"transition": "(0/-2)", "from_the_vacuum_eV": {"HSE06": -3.15, "screened hybrid": -3.2, "r²SCAN+rVV10": -3.16, "rev-vdW-DF2": -3.13, "r²SCAN+rVV10 with spin–orbit coupling": -3.16, "r²SCAN+rVV10 in VASP": -3.16}, "above_the_valence_band_eV": {"HSE06": 1.96, "screened hybrid": 2.31, "r²SCAN+rVV10": 1.83, "rev-vdW-DF2": 1.58, "r²SCAN+rVV10 with spin–orbit coupling": 1.81}, "below_the_conduction_band_eV": {"HSE06": -0.06, "screened hybrid": 0.34, "r²SCAN+rVV10": -0.22, "rev-vdW-DF2": -0.39, "r²SCAN+rVV10 with spin–orbit coupling": -0.24}, "notes_on_the_results": {"caution": ["In HSE06 and the screened hybrid the perfect sheet's own level for trapped electrons is deeper than this one or within 0.2 eV of it, so in this step the defect holds them little better, if at all."]}}], "agreement_of_the_methods": "HSE06, r²SCAN+rVV10 and rev-vdW-DF2 agree on the sign of the formation energy from the elements, and span 0.28 eV, or 40% of the largest. HSE06, screened hybrid, r²SCAN+rVV10 and rev-vdW-DF2 agree on its charge at mid-gap. From the vacuum, the 4 functionals' (0/-1) levels span 0.09 eV, or 5% of HSE06's gap. From the vacuum, the 4 functionals' (-1/-2) levels span 0.19 eV, or 10% of HSE06's gap. From the vacuum, the 4 functionals' (0/-2) levels span 0.07 eV, or 4% of HSE06's gap.", "states": [{"charge": 0, "method": "HSE06", "net_spin_μB": 0, "structure": "One N lies 0.56 Å inwards and 0.34 Å sideways from a site of Se, with 1 H at 1.02 Å and 3 Ge at 2.00 and 2.08 (×2) Å. One H lies 0.15 Å outwards and 0.38 Å sideways from a site of Se, with 1 N at 1.02 Å. Around a taken site of Se, Ge–Ge has closed from 3.80 to 3.17 Å. The sheet bends by 0.1 Å across the cell.", "Bader_charges_e": ["N -1.46", "H +0.37"], "one_electron_levels_in_the_gap_eV": {"HSE06": [], "r²SCAN+rVV10 with spin–orbit coupling": []}, "nearest_atoms": ["N 0.00 0.36 0.51", "H 0.00 -0.36 1.23", "Ge 0.00 -0.41 -1.34", "Ge -1.58 1.61 1.02", "Ge 1.59 1.60 1.02", "Ge -1.84 -2.89 1.29", "Ge 1.85 -2.89 1.28", "Se 1.88 2.36 -1.36", "Se -1.87 2.36 -1.37", "Se -1.82 -2.25 -1.15", "Se 1.83 -2.25 -1.15", "Se 3.68 0.01 1.07", "Se -3.67 0.02 1.07"]}, {"charge": -1, "method": "HSE06", "net_spin_μB": 1, "structure": "One N lies 0.78 Å inwards and 0.46 Å sideways from a site of Se, with 1 H at 1.02 Å and 3 Ge at 1.99, 2.04 and 2.06 Å. One H lies 0.23 Å sideways from a site of Se, with 1 N at 1.02 Å. Around a taken site of Se, Ge–Ge has closed from 3.94 to 3.29 Å and Ge–Ge has closed from 3.80 to 3.30 Å. Of the host's atoms, these have drawn together: Ge–Ge from 3.94 to 2.75 Å and Ge–Se from 3.45 to 2.72 Å. Of the host's atoms, these have drawn apart: Ge–Se from 2.57 to 3.41 Å. The sheet bends by 0.5 Å across the cell.", "largest_moments_μB": ["Ge 0.36", "Ge 0.24", "Se 0.08"], "Bader_charges_e": ["N -1.46", "H +0.37"], "one_electron_levels_in_the_gap_eV": {"HSE06": ["0.45: up, filled, 64% on Ge, 33% on Se", "1.43: down, empty, 72% on Ge, 25% on Se"], "r²SCAN+rVV10 with spin–orbit coupling": ["0.48: filled", "1.15: empty"]}, "charge_correction_eV": 0.58, "nearest_atoms": ["N -0.03 0.33 0.21", "H 0.03 -0.33 0.99", "Ge 0.02 -0.66 -1.51", "Ge -1.52 1.61 0.76", "Ge 1.75 1.35 0.43", "Ge 1.82 -3.00 1.52", "Ge -1.80 -3.02 1.28", "Se -1.85 2.37 -1.62", "Se 1.88 -2.32 -0.90", "Se 1.84 2.47 -1.81", "Se -1.79 -2.47 -1.19", "Se -3.58 -0.04 0.90", "Ge 3.58 -0.44 -0.56"]}, {"charge": -2, "method": "HSE06", "net_spin_μB": 0, "structure": "One N lies 0.75 Å inwards and 0.36 Å sideways from a site of Se, with 1 H at 1.02 Å and 3 Ge at 1.96, 1.99 and 2.11 Å. One H lies 0.40 Å sideways from a site of Se, with 1 N at 1.02 Å. Around a taken site of Se, Ge–Ge has closed from 3.80 to 3.16 Å and Ge–Ge has closed from 3.94 to 3.31 Å. Of the host's atoms, these have drawn together: Ge–Ge from 3.94 to 2.61 Å, Ge–Se from 3.45 to 2.59 Å and Ge–Se from 3.45 to 2.75 Å. Of the host's atoms, these have drawn apart: Ge–Se from 2.57 to 3.03 Å, Ge–Se from 2.57 to 3.17 Å, Ge–Se from 2.57 to 3.36 Å and Ge–Se from 2.57 to 3.57 Å. The sheet bends by 0.5 Å across the cell.", "Bader_charges_e": ["N -1.47", "H +0.36"], "one_electron_levels_in_the_gap_eV": {"HSE06": ["0.67: filled, 75% on Ge, 23% on Se"], "r²SCAN+rVV10 with spin–orbit coupling": ["0.69 (×2): filled"]}, "charge_correction_eV": 2.26, "nearest_atoms": ["N -0.04 0.34 0.12", "H 0.04 -0.34 0.88", "Ge 0.04 -0.56 -1.62", "Ge -1.38 1.67 0.74", "Ge 1.76 1.41 0.42", "Ge 1.81 -2.77 1.36", "Ge -1.76 -2.86 1.14", "Se 1.90 -2.20 -1.07", "Se -1.76 2.56 -1.60", "Se -1.80 -2.39 -1.33", "Se 1.88 2.66 -1.79", "Se -3.53 0.09 0.83", "Ge 3.45 -0.16 -0.80"], "next_states_found": [{"higher_by_eV": {"HSE06": 0.04}, "net_spin_μB": 0, "structure": "One Ge lies 1.17 Å inwards and 0.77 Å sideways from a site of Ge, with 1 H at 1.55 Å, 1 N at 1.86 Å, 1 Se at 2.50 Å and 1 Ge at 2.53 Å. From it, that site's other neighbours are 1 Se at 3.35 Å. One N lies 1.12 Å inwards and 0.36 Å sideways from a site of Se, with 3 Ge at 1.86 and 1.89 (×2) Å. One H lies 0.13 Å outwards and 0.44 Å sideways from a site of Ge, with 1 Ge at 1.55 Å. Around a taken site of Se, Ge–Ge has closed from 3.94 to 3.45 Å. Those two sites are 2.58 Å apart. Of the host's atoms, these have drawn together: Ge–Se from 3.45 to 2.64 Å. Of the host's atoms, these have drawn apart: Ge–Se from 2.57 to 3.12 Å and Ge–Se from 2.57 to 3.33 Å. The sheet bends by 0.6 Å across the cell."}]}], "lowest_neutral_shapes_of_the_search": [{"method": "r²SCAN+rVV10, roughly, in the small cell", "above_the_lowest_eV": 0.0, "net_spin_μB": 0, "structure": "One N lies 0.54 Å inwards and 0.32 Å sideways from a site of Se, with 1 H at 1.02 Å and 3 Ge at 2.01 and 2.08 (×2) Å. One H lies 0.17 Å outwards and 0.41 Å sideways from a site of Se, with 1 N at 1.02 Å. Around a taken site of Se, Ge–Ge has closed from 3.77 to 3.17 Å."}, {"method": "r²SCAN+rVV10, roughly, in the small cell", "above_the_lowest_eV": 0.77, "net_spin_μB": 0, "structure": "One N lies 0.63 Å inwards and 0.27 Å sideways from a site of Se, with 3 Ge at 1.84 and 1.95 (×2) Å. One H lies 0.69 Å beyond the sheet's outer plane of atoms, leaning from its nearest atom, with 1 Ge at 1.53 Å. Around a taken site of Se, Ge–Ge has closed from 3.77 to 3.02 Å, Ge–Ge has closed from 3.95 to 3.12 Å and Ge–Ge has closed from 3.95 to 3.37 Å."}, {"method": "r²SCAN+rVV10, roughly, in the small cell", "above_the_lowest_eV": 1.14, "net_spin_μB": 0, "structure": "One Ge lies 1.47 Å inwards and 0.41 Å sideways from a site of Ge, with 1 H at 1.57 Å, 1 N at 1.80 Å and 2 Se at 2.42 Å. One N lies 0.45 Å inwards and 0.74 Å sideways from a site of Se, with 3 Ge at 1.80 and 1.93 (×2) Å. One H lies 0.22 Å beyond the sheet's outer plane of atoms, leaning from its nearest atom, with 1 Ge at 1.57 Å. Around a taken site of Se, Ge–Ge has closed from 3.77 to 3.13 Å. Those two sites are 2.53 Å apart. The sheet bends by 0.2 Å across the cell."}], "run_times": ["r²SCAN+rVV10 single point in our DFT code (48 atoms): 20 s on 4 vCPUs (AMD EPYC).", "r²SCAN+rVV10 rough relaxations of the search, up to eight in turn, in our DFT code, 17 runs (49 atoms): 122 to 2,912 s each on 4 vCPUs (AMD EPYC 9755).", "relaxations with a learned potential, and not DFT (49 atoms): 9 s on one shared H100.", "r²SCAN+rVV10 single point in our DFT code, 5 runs (100 to 101 atoms): 56 to 311 s each on 16 vCPUs (AMD EPYC, AMD EPYC 9755, Intel Xeon).", "r²SCAN+rVV10 relaxation in our DFT code, 7 runs (101 atoms): 219 to 548 s each on 16 vCPUs (AMD EPYC 9755).", "HSE06 single point in our DFT code (100 atoms): 16 s on one H200.", "HSE06 relaxation in our DFT code, 10 runs (101 atoms): 15 to 29 s each on one H100.", "HSE06 search for a lower electronic state in our DFT code, 4 runs (101 atoms): 45 to 57 s each on one H100.", "r²SCAN+rVV10 search for a lower electronic state in our DFT code, 4 runs (101 atoms): 369 to 541 s each on 16 vCPUs (AMD EPYC 9755).", "screened hybrid single point in our DFT code (100 atoms): 41 s on one H200.", "screened hybrid single point with a search for a lower electronic state in our DFT code, 3 runs (101 atoms): 59 to 140 s each on one H100.", "rev-vdW-DF2 single point in our DFT code (100 atoms): 39 s on 16 vCPUs (AMD EPYC).", "rev-vdW-DF2 relaxation with a search for a lower electronic state in our DFT code, 3 runs (101 atoms): 269 to 626 s each on 16 vCPUs (AMD EPYC 9755).", "r²SCAN+rVV10 spin–orbit single point in our DFT code (100 atoms): 13 s on one H200.", "r²SCAN+rVV10 spin–orbit single point with a search for a lower electronic state in our DFT code, 3 runs (101 atoms): 14 to 41 s each on one H100."]}